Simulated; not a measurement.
{"formula": "Eu2IrGa3", "space_group": "P6_3/mmc", "property": "magnetic moments under pressure", "method": {"name": "r²SCAN, from cells of slightly less and more volume with the shape and atoms relaxed, at 0 K", "program": "dft", "known_error": "In our tests of r²SCAN on three strongly magnetic metals, the net moment's fall with pressure was within 12% of the measured one in two of them, but three times too small in YFe₂, and in 29 crystals whose d ln m/d ln V was 1 or more, another meta-GGA found no magnetic order in half, and typically differed by a factor of two in the rest."}, "notes": ["The values leave out spin–orbit coupling.", "The remaining notes are on the crystal's structure and ground state.", "r²SCAN puts Eu's filled 4f levels too high, which narrows the gap of a compound of divalent Eu or closes it, and its volume can be 5% too small.", "r²SCAN can choose the wrong magnetic order in a metal."], "caution": "The crystal's structure or ground state is in some doubt; see the notes after the results.", "values": {"log_moment_slope_with_log_volume": 0.06, "hydrostatic_bulk_modulus_GPa": 77.1}, "structure": {"cell": {"a": 5.634, "c": 8.651}, "sites": [["Eu", "4f", "1/3", "2/3", 0.0526], ["Ir", "2a", 0, 0, 0], ["Ga", "6h", 0.8406, 0.6812, 0.25]], "relaxed_in": "r²SCAN", "starting_structure": "a measured one from the Crystallography Open Database"}, "ground_state": {"method": "r²SCAN", "program": "dft", "energy_above_hull_meV_per_atom": 0, "magnetic_order": "antiferromagnetic", "kind_of_order_is_decided_in_this_method": false}, "notes_on_the_results": {"notes": ["With 2% less and more volume (steps of 0.02 in ln V), and the shape and atoms relaxed, in the same magnetic order, the pressure changes by +1.63 and −1.45 GPa, which is a bulk modulus of 77.1 GPa. Each 1% of volume changes a by 0.42% and c by 0.16%.", "The integral of the spin density's size, which is 2.37 μB per atom, changes by −0.13% when squeezed and by +0.13% when stretched, so d ln m/d ln V is 0.06.", "The remaining notes are on the crystal's structure and ground state.", "The magnetic order is undecided, since the lowest states are too close to rank with confidence.", "Spin–orbit coupling takes the ground state's density of states at the Fermi level from 0.81 to 0.99 per eV per atom. So large a change may come from a sharp peak, and is then unreliable."]}, "run_times": {"this_property": ["r²SCAN relaxation in a fixed cell, 6 runs (24 atoms, 200 k-points, spin-polarised): from 76 s (1 step) to 2.6 min (4 steps) on 16 vCPUs (Intel Xeon), summing to 12 min."]}}